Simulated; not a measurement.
{"material": "amorphous SiO₂/largely crystalline HfO₂ with an oxide layer of 75% Na and 25% Tb", "family": "dipole layers between amorphous silica and largely crystalline hafnia", "design": {"dopant": "Na", "codopant": "Tb", "share": 25}, "added_cations_1e14_per_cm2": {"Na": 5.44, "Tb": 1.81}, "method": "Learned potentials made this structure. NEP89 quenched the two films, and PET-MAD relaxed them, and then, with every mass set to 25 u, melted the middle of the stack at 5000 K, held it at 3200 K for 4.5 ps, cooled it to 1400 K in 9 ps and then to 100 K, and relaxed it. r²SCAN in our DFT code at 500 eV (PAW, Γ point, dipole correction) then relaxed it for up to 12 steps, towards 0.12 eV/Å. Atoms tagged 0 stayed where the potentials put them, and those tagged 2 moved as one body. The undoped stacks' and crystalline oxides' values were calculated beforehand in our DFT code, with the same PAW files. A threshold shift is the vacuum step of a blank, which is the same stack with a layer of HfO₂, less this stack's. The learned potential is poor for open 4f shells, so it melted Y in place of Tb, and only the DFT relaxation tells the two apart. There Tb is trivalent, with its 4f electrons held in the core, so their levels are left out of the gap.", "check_against_measurements": "This method missed its check: for six elements, differences between mean shifts were 0.32 V off, where 0.25 was allowed and predicting no change gives 0.44. That supports a large change's direction, and not its size. The other quantities are unchecked. No measured shift was compared for Na. No measured shift was compared for Tb.", "limits": "There is no silicon channel, gate metal or fixed charge, and the layer was put at the interface by hand. The potentials have no explicit long-range electrostatics. PET-MAD's energies favour large dipoles more than r²SCAN's do, so it probably exaggerates differences between layers. The slab's free faces can set its gap. The melt's height is fixed by an assumed volume for each oxide, which the added thickness mostly repeats.", "note": "This is one small glass. Its step scatters from glass to glass by 0.6 to 1.2 V, depending on the layer, so only the mean of many is a prediction. A state's shares are as our DFT code divides it among the atoms, and another division would give other shares.", "caution": "Some of these results are doubtful; see the notes after them.", "zero_of_the_shifts": "The blank only adds HfO₂ to HfO₂, which should shift nothing, yet its vacuum step lies 0.26 ± 0.05 V from that of the stack with no layer, for an unknown cause. So the zero of these shifts is unsure by about that much, and those from the blank were mostly more negative than the measured ones.", "threshold_shift_of_all_cells_V": {"mean": -1.317, "standard_error": 0.083, "cells": 126, "mean_from_the_stack_with_no_layer": -1.059}, "r2SCAN": {"vacuum_step_hafnia_less_silica_eV": -0.286, "slab_gap_eV": 3.942, "highest_filled_state_shares": {"Si": 0.0, "O": 0.95, "Hf": 0.05, "Tb": 0.0, "Na": 0.0}, "lowest_empty_state_shares": {"Si": 0.06, "O": 0.56, "Hf": 0.2, "Tb": 0.03, "Na": 0.15}, "threshold_shift_V": -1.856, "largest_force_left_eV_per_angstrom": 0.092, "dopants": {"Na": {"effective_coordination_number": 3.99, "oxygen_bond_angstrom": 2.401, "share_of_its_oxygens_on_Si": 0.72, "share_of_its_oxygens_on_Hf": 0.44}, "Tb": {"effective_coordination_number": 5.92, "oxygen_bond_angstrom": 2.293, "share_of_its_oxygens_on_Si": 0.62, "share_of_its_oxygens_on_Hf": 0.62}}, "Si_O_Si_bridges": 42, "oxygens_on_one_Si": 12, "O_O_bonds": 0}, "structure_from_the_learned_potentials": {"cell_angstrom": [10.5, 10.5, 29.0], "elements": "Si Si O O O Si O Si Si O O Si O O Si O O O O O O Si O O Si Si Si Si O O O Si O O O O Si O Si O O O O O Si O O O Si O O Si O Si O O Si O O O Si O Si O O O O O Si O Si O Hf O Hf O O O O O O O O O Hf Hf Hf Hf O O O O O O O Hf Hf Hf O O O O O Hf Hf O O O O Hf O Hf O O O Hf O Hf Hf O Hf O O Hf O O O O Hf Hf Hf O Hf O O O O O Hf O Hf O O O O O Tb Na Tb O Na Na Na O O Na Na O", "tags": "11010011101110000100101101000010011000100000001101111100010111110011101111111111112121212122211211222122222122221212212212121221212111212111122211111111111111", "positions_angstrom": [[0.586, 5.554, 13.993], [5.799, 7.576, 9.834], [6.332, 1.3, 5.495], [3.629, 4.897, 12.16], [5.314, 8.679, 8.703], [4.929, 1.329, 6.349], [1.86, 0.472, 15.191], [7.161, 3.459, 10.54], [1.834, 9.409, 14.602], [9.841, 3.925, 7.222], [6.078, 4.45, 11.309], [8.794, 3.502, 13.381], [1.572, 3.398, 11.601], [1.359, 10.039, 5.742], [8.41, 9.022, 7.689], [3.289, 8.158, 5.922], [5.456, 6.79, 6.718], [9.605, 4.925, 13.602], [3.045, 9.826, 7.935], [9.927, 9.384, 7.26], [4.51, 6.685, 10.298], [8.284, 3.799, 7.684], [6.04, 2.421, 9.89], [1.252, 0.913, 11.011], [10.483, 0.13, 6.387], [9.186, 9.221, 13.569], [7.74, 1.018, 6.27], [6.879, 6.454, 7.413], [4.402, 2.863, 6.429], [0.426, 1.409, 7.257], [3.152, 2.324, 9.693], [3.821, 6.833, 6.701], [3.861, 0.31, 5.659], [5.418, 4.137, 16.153], [1.664, 4.846, 14.981], [8.003, 7.577, 7.084], [0.567, 2.962, 7.648], [3.082, 6.84, 8.18], [1.618, 2.296, 10.338], [7.867, 2.301, 7.256], [8.279, 9.181, 9.281], [9.19, 0.723, 5.516], [6.716, 6.516, 9.032], [3.444, 5.372, 6.075], [4.472, 10.071, 8.708], [1.948, 3.514, 7.074], [5.716, 0.151, 19.649], [4.42, 0.175, 10.219], [2.856, 9.693, 6.304], [0.127, 6.798, 14.913], [8.216, 3.246, 11.835], [3.493, 5.84, 9.34], [6.571, 8.318, 11.036], [6.181, 4.487, 14.799], [8.104, 3.951, 9.276], [0.556, 2.949, 9.267], [3.469, 4.04, 7.024], [2.925, 9.273, 13.455], [7.447, 10.14, 7.051], [8.36, 8.107, 14.464], [4.865, 3.884, 12.228], [4.437, 2.334, 11.875], [2.107, 4.919, 11.635], [1.248, 5.912, 12.559], [3.98, 4.497, 8.529], [5.157, 0.792, 7.883], [2.136, 5.545, 10.156], [7.5, 0.45, 11.116], [4.588, 1.806, 10.323], [7.414, 4.981, 6.988], [7.795, 9.453, 10.843], [9.007, 9.005, 11.965], [9.155, 3.878, 18.18], [9.002, 5.173, 19.626], [7.549, 1.107, 19.429], [4.339, 2.482, 17.707], [9.322, 0.124, 19.668], [7.648, 3.71, 14.563], [5.827, 7.832, 19.697], [7.505, 10.031, 18.023], [5.202, 3.736, 13.766], [9.258, 2.592, 19.847], [2.258, 9.495, 23.496], [5.637, 5.328, 19.191], [2.256, 2.811, 21.971], [1.226, 6.214, 16.651], [5.755, 8.06, 21.976], [7.603, 6.467, 19.27], [4.006, 6.657, 21.49], [5.802, 2.63, 19.842], [9.257, 9.492, 23.501], [7.505, 9.179, 21.684], [2.255, 1.435, 23.443], [8.915, 7.901, 19.829], [2.253, 2.26, 19.775], [4.008, 0.146, 23.068], [2.334, 8.828, 17.971], [7.747, 9.433, 15.945], [2.256, 6.686, 23.446], [0.506, 9.179, 21.68], [0.509, 6.658, 21.489], [8.074, 7.72, 17.24], [0.506, 3.929, 21.678], [5.756, 2.812, 21.971], [7.507, 0.145, 23.069], [2.254, 4.244, 23.497], [7.504, 6.659, 21.49], [0.014, 2.332, 17.535], [4.005, 1.408, 21.487], [7.506, 5.395, 23.069], [0.508, 1.407, 21.485], [9.256, 2.811, 21.97], [10.152, 5.083, 16.901], [5.757, 4.24, 23.5], [7.577, 2.47, 17.869], [4.006, 5.395, 23.071], [7.507, 1.407, 21.486], [5.562, 9.252, 18.206], [0.507, 5.395, 23.068], [9.257, 6.682, 23.443], [0.432, 1.437, 19.353], [4.006, 3.929, 21.683], [7.574, 5.057, 17.493], [9.256, 8.061, 21.975], [2.703, 5.634, 17.906], [4.009, 9.182, 21.679], [9.256, 1.431, 23.439], [8.488, 0.029, 14.299], [2.257, 8.062, 21.973], [4.098, 1.448, 19.37], [0.507, 0.146, 23.067], [0.55, 7.702, 17.818], [3.987, 6.537, 19.271], [1.001, 10.2, 18.524], [5.756, 9.489, 23.505], [6.469, 6.045, 14.668], [9.257, 4.242, 23.498], [2.568, 7.966, 19.765], [5.957, 3.722, 18.022], [0.3, 9.358, 13.88], [9.594, 9.071, 18.389], [5.757, 1.429, 23.438], [7.507, 3.929, 21.681], [5.753, 6.68, 23.446], [9.831, 2.359, 13.754], [4.196, 7.79, 17.702], [8.485, 6.183, 15.63], [3.18, 3.862, 16.355], [10.334, 1.225, 15.546], [5.772, 9.566, 16.121], [4.11, 0.751, 16.006], [4.732, 7.956, 14.474], [9.519, 1.223, 11.628], [3.745, 10.334, 18.111], [9.588, 10.015, 16.579], [2.557, 1.232, 12.933], [1.777, 9.228, 11.423], [2.158, 8.388, 15.877]]}, "structure_after_r2SCAN": {"cell_angstrom": [10.5, 10.5, 29.0], "elements": "Si Si O O O Si O Si Si O O Si O O Si O O O O O O Si O O Si Si Si Si O O O Si O O O O Si O Si O O O O O Si O O O Si O O Si O Si O O Si O O O Si O Si O O O O O Si O Si O Hf O Hf O O O O O O O O O Hf Hf Hf Hf O O O O O O O Hf Hf Hf O O O O O Hf Hf O O O O Hf O Hf O O O Hf O Hf Hf O Hf O O Hf O O O O Hf Hf Hf O Hf O O O O O Hf O Hf O O O O O Tb Na Tb O Na Na Na O O Na Na O", "tags": "11010011101110000100101101000010011000100000001101111100010111110011101111111111112121212122211211222122222122221212212212121221212111212111122211111111111111", "positions_angstrom": [[0.45, 5.452, 13.932], [5.779, 7.564, 9.832], [6.332, 1.3, 5.495], [3.573, 4.897, 12.191], [5.314, 8.679, 8.703], [4.929, 1.329, 6.349], [1.779, 0.33, 15.108], [7.093, 3.467, 10.496], [1.68, 9.272, 14.543], [9.841, 3.925, 7.222], [5.976, 4.467, 11.194], [8.633, 3.434, 13.378], [1.566, 3.357, 11.572], [1.359, 10.039, 5.742], [8.41, 9.022, 7.689], [3.289, 8.158, 5.922], [5.456, 6.79, 6.718], [9.491, 4.828, 13.495], [3.045, 9.826, 7.935], [9.927, 9.384, 7.26], [4.496, 6.676, 10.293], [8.284, 3.799, 7.684], [6.014, 2.419, 9.801], [1.203, 0.859, 10.967], [10.483, 0.13, 6.387], [9.003, 9.121, 13.554], [7.74, 1.018, 6.27], [6.879, 6.454, 7.413], [4.402, 2.863, 6.429], [0.426, 1.409, 7.257], [3.102, 2.268, 9.594], [3.821, 6.833, 6.701], [3.861, 0.31, 5.659], [5.154, 3.927, 16.067], [1.494, 4.696, 14.918], [8.003, 7.577, 7.084], [0.567, 2.962, 7.648], [3.082, 6.84, 8.18], [1.598, 2.251, 10.327], [7.867, 2.301, 7.256], [8.279, 9.181, 9.281], [9.19, 0.723, 5.516], [6.716, 6.516, 9.032], [3.444, 5.372, 6.075], [4.472, 10.071, 8.708], [1.948, 3.514, 7.074], [5.469, -0.064, 19.587], [4.423, 0.178, 10.212], [2.856, 9.693, 6.304], [-0.024, 6.666, 14.882], [8.059, 3.218, 11.831], [3.477, 5.836, 9.343], [6.549, 8.31, 11.026], [5.994, 4.389, 14.799], [8.104, 3.951, 9.276], [0.556, 2.949, 9.267], [3.469, 4.04, 7.024], [2.659, 9.03, 13.32], [7.447, 10.14, 7.051], [8.19, 7.96, 14.367], [4.804, 3.874, 12.153], [4.367, 2.342, 11.758], [2.062, 4.885, 11.625], [1.147, 5.856, 12.524], [3.98, 4.497, 8.529], [5.157, 0.792, 7.883], [2.122, 5.529, 10.15], [7.462, 0.44, 11.099], [4.555, 1.814, 10.224], [7.414, 4.981, 6.988], [7.756, 9.445, 10.826], [8.972, 8.964, 11.925], [8.894, 3.65, 18.097], [8.752, 4.936, 19.55], [7.3, 0.887, 19.35], [4.096, 2.268, 17.632], [9.07, -0.098, 19.581], [7.541, 3.743, 14.6], [5.566, 7.608, 19.629], [7.24, 9.831, 17.946], [5.222, 3.604, 13.643], [8.995, 2.362, 19.758], [1.997, 9.253, 23.416], [5.383, 5.102, 19.134], [1.995, 2.569, 21.891], [1.003, 5.958, 16.628], [5.494, 7.818, 21.896], [7.351, 6.226, 19.22], [3.745, 6.414, 21.41], [5.55, 2.414, 19.759], [8.996, 9.249, 23.421], [7.244, 8.936, 21.604], [1.994, 1.193, 23.363], [8.654, 7.672, 19.731], [2.0, 2.037, 19.701], [3.747, -0.096, 22.988], [2.095, 8.629, 17.897], [7.496, 9.268, 15.878], [1.995, 6.443, 23.366], [0.245, 8.936, 21.601], [0.248, 6.415, 21.41], [7.865, 7.557, 17.128], [0.245, 3.686, 21.598], [5.495, 2.57, 21.891], [7.246, -0.098, 22.989], [1.993, 4.001, 23.417], [7.244, 6.416, 21.41], [-0.203, 2.137, 17.464], [3.744, 1.165, 21.407], [7.246, 5.153, 22.99], [0.248, 1.164, 21.405], [8.995, 2.569, 21.89], [9.919, 4.868, 16.831], [5.496, 3.998, 23.42], [7.313, 2.26, 17.782], [3.745, 5.153, 22.992], [7.246, 1.165, 21.406], [5.312, 9.038, 18.153], [0.246, 5.152, 22.988], [8.996, 6.44, 23.364], [0.182, 1.218, 19.278], [3.746, 3.687, 21.603], [7.323, 4.866, 17.428], [8.995, 7.819, 21.895], [2.477, 5.368, 17.86], [3.748, 8.939, 21.599], [8.995, 1.189, 23.359], [8.248, -0.102, 14.252], [1.996, 7.819, 21.894], [3.848, 1.237, 19.299], [0.246, -0.096, 22.987], [0.328, 7.496, 17.712], [3.738, 6.316, 19.203], [0.756, 9.991, 18.441], [5.495, 9.247, 23.425], [6.193, 5.962, 14.719], [8.996, 3.999, 23.418], [2.312, 7.734, 19.682], [5.7, 3.513, 17.948], [0.096, 9.309, 13.931], [9.353, 8.852, 18.303], [5.496, 1.187, 23.358], [7.246, 3.687, 21.601], [5.492, 6.438, 23.366], [9.606, 2.245, 13.744], [3.949, 7.566, 17.621], [8.3, 6.027, 15.553], [2.912, 3.585, 16.287], [10.2, 1.022, 15.466], [5.517, 9.363, 16.066], [3.945, 0.59, 15.984], [4.366, 7.662, 14.761], [9.475, 1.261, 11.598], [3.499, 10.122, 18.064], [9.321, 9.872, 16.532], [2.87, 0.697, 12.664], [1.074, 9.045, 11.496], [2.011, 8.261, 15.805]]}, "notes_on_the_results": {"known_limit": "Where our DFT code holds a lanthanide's 4f shell in the core, it uses pslibrary's PAW files with an added f projector. That projector was set by agreement with VASP, so a repeat in VASP isn't wholly independent. "}, "run_times": ["melt and quench of 2 cells with the learned potential PET-MAD, 64 runs (158 atoms): 2,491 to 6,196 s each on 4 vCPUs (AMD EPYC, Intel Xeon).", "r²SCAN relaxation in our DFT code, 127 runs (158 atoms): 100 to 1,220 s each on 16 vCPUs (AMD EPYC, Intel Xeon).", "HSE06 single point in our DFT code, 4 runs (158 atoms): 748 to 918 s each on 16 vCPUs (Intel Xeon)."]}